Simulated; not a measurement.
{"formula": "Cs2Ag2ZrSe2S2", "space_group": "C2", "property": "refractive index and optical absorption", "method": {"name": "r²SCAN+rVV10 by independent particles, moved to HSE06's gap, without excitons, local fields, phonons or spin–orbit coupling", "program": "dft", "known_error": "In our tests on 54 crystals with direct gaps over 1.2 eV, it missed the refractive index measured below the gap by 3% on average, while Abbe numbers were about a quarter too high, and absorption near the edge was often only half the measured."}, "notes": ["The onsets share the error of HSE06's gap. In our tests on nine compounds of Cu with an early transition metal, HSE06 was usually too wide, by 0.3 eV on average, and in two such oxides of Ag it was within 0.25.", "Coordinates of k are in the reciprocal axes of the conventional cell.", "The remaining notes are on the crystal's structure and ground state.", "r²SCAN+rVV10 puts Cu's and Ag's filled d levels too high, so such a compound's gap is typically 0.6 to 1.1 eV too narrow, and can close."], "structure": {"cell": {"a": 6.184, "b": 14.071, "c": 6.176, "beta": 91.24}, "sites": [["Cs", "4c", 0.2442, 0, 0.7297], ["Ag", "2a", 0, 0.24, 0], ["Ag", "2b", 0, 0.742, 0.5], ["Zr", "2a", 0, 0.7434, 0], ["Se", "4c", 0.2417, 0.8491, 0.2383], ["S", "4c", 0.2217, 0.6423, 0.778]], "relaxed_in": "r²SCAN+rVV10", "starting_structure": "a calculated one from the Open Quantum Materials Database"}, "values": {"refractive_index_at_long_wavelengths": 2.25, "electronic_permittivity": 5.06, "refractive_index_at_589_nm": 2.38, "refractive_index_at_589_nm_by_polarisation": {"along b": 2.33, "nearly perpendicular to the ab plane": 2.4, "at 4° from a": 2.41}, "birefringence_at_long_wavelengths": 0.063, "birefringence_at_589_nm": 0.076, "abbe_number": 12, "onset_of_direct_absorption_at_1_per_μm_eV": 3.39, "onset_above_band_gap_eV": 0.5, "onset_of_direct_absorption_at_10_per_μm_eV": 3.61, "direct_absorption_at_589_nm_per_μm": 0, "efficiency_of_an_ideal_solar_cell_0.5_μm_thick_by_direct_absorption_percent": 1.5}, "ground_state": {"method": "r²SCAN+rVV10", "program": "dft", "energy_above_hull_meV_per_atom": 23, "magnetic_order": "none"}, "notes_on_the_results": {"notes": ["Every transition is moved up by 0.59 eV, which makes the least direct gap 3.35 eV, as in HSE06. The band gap in HSE06 is 2.89 eV, and without phonons nothing is absorbed between the two.", "The transition across r²SCAN+rVV10's least direct gap, at the zone-boundary point k = (0, 1, 0), is allowed: its Kane energy 2|p|²/m is 1.14 eV, as a mean over polarisations.", "Some polarisation reaches 1 per μm at 3.36 eV, and at 3.52 eV all of them do, a spread of 0.16 eV. The first polarisation lies at 37° from a and the last at 21° from c, 73° apart.", "Up to 10 eV, the mean ε₂, smoothed by 0.1 eV, has peaks of 7.2 at 4.3 eV, 6.0 at 5.2 eV and 5.1 at 8.4 eV.", "Sunlight (AM1.5G) offers 2.5 mA/cm² above the band gap of 2.89 eV, of which a film 500 nm thick on a mirror, with no reflection at its front, absorbs 0.6 by direct transitions. With only the radiative loss of a perfect absorber with that gap, a film's efficiency would be 1.5%. With so indirect a gap a real film also absorbs with a phonon's help, as silicon does, and could be far more efficient."]}, "run_times": {"this_property": ["HSE06 single point with band energies (9 atoms, 32 k-points, bands at 3 k-points): 27 s on 16 vCPUs (Intel Xeon).", "r²SCAN+rVV10 single point with independent-particle optics (9 atoms, 64 k-points, 32-point k-mesh for the optics, 109 bands, k·p interpolation between the k-points): 78 s on 4 vCPUs (Intel Xeon).", "r²SCAN+rVV10 single point with independent-particle optics (9 atoms, 64 k-points, 1 k-point for the optics, 26 empty bands): 67 s on 4 vCPUs (Intel Xeon).", "Together these used 17 vCPU-minutes."]}}